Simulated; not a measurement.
{"subject": "Segregation of P in place of Si to the coincidence interface of C54 TiSi2(001) with Ta-terminated WC-type TaN(0001)", "series": ["Guests in place of Si at the coincidence interface of C54 TiSi2(001) with Ta-terminated WC-type TaN(0001), in which the guest changes", "P in place of Si at the interfaces of TiSi2 (C54), in which the other material or the faces that meet changes"], "method": "Plane-wave PAW r²SCAN, at a cutoff of 510 eV, with no spin–orbit coupling, zero-point energy or entropy. The periodic cell has 259 sites and one guest for every 1.38 nm² of the interface, 12.6 Å from its images. Its size is fixed, and its second interface, whose atoms are held, is 13.0 Å away across the TiSi2. The learned potential PET-MAD proposed forms at the interface from 112 starts. r²SCAN relaxed 8 of those forms, mostly the likeliest to be lowest. The perfect crystal, in a cell of 96 sites, was searched likewise. Throughout, the perfect crystal included, the guest replaces one Si atom. It may prefer another sort of site, which isn't compared here. A guest beside a vacancy wasn't tried, and a large one may lie lower there. Nor was it tried on the sites of the TaN or inside that, where it may lie lower. Relaxations ran to 0.015 eV/Å, looser than the program's default, on 4 k-points with a Gaussian smearing of 0.25 eV. Each energy is a single point on 19 k-points, at a smearing of 0.15 eV, with a search for lower electronic states, extrapolated to no smearing. In those the program solves a few k-points and interpolates to the rest, which isn't its default, and the search's trials take a coarser mesh. The other cells' meshes are about as dense. The other methods are such single points on r²SCAN's lowest structures, scaled to their own volume of TiSi2: PBEsol (480 eV, lengths × 0.996) and RPBE (480 eV, lengths × 1.0114). Neighbours are an element's atoms up to 1.25 times as far as its nearest. A segregation energy is a form's energy less that of the guest's lowest form in the perfect crystal, so a negative one means that the interface binds it. Whether the guest would dissolve or precipitate isn't tested.", "known_errors": "In our tests on 6 cases at interfaces, twice the area moved the lowest segregation energy by 0.04 eV on average (8% of the mean size, and at most 0.11 eV), and the change in the work of separation by 0.07 eV on average (8% of the mean size, and at most 0.18 eV). Harder searches on other potentials found a form over 0.05 eV lower, in the bulk or at the interface, in none of 20 random cases, and on the faces in 4 of 20. None of those tests had a compound wire or SiO2. ", "lab_check": "Too few measurements could be compared to pass or fail our segregation energies at interfaces. Against the only one, a loosely measured enthalpy at Al's interface with Al₂O₃, r²SCAN bound the guest too weakly, by 57% of the measured size.", "clean_interface": {"method": "r²SCAN", "surface_cells_of_wire_and_partner": [7, 19], "angle_between_their_shortest_lattice_vectors_deg": 4.2, "wire_strain_percent": 0, "partner_principal_strains_percent": [-1.2, -1.8], "wire_thickness_A": 13.0, "partner_thickness_A": 11.1, "wire_atoms_in_a_full_layer": 21, "wire_atoms_added_at_the_interface": 0, "wires_outer_layers": [{"atoms": 21, "spacing_from_the_partners_first_layer_A": 2.35}], "pairs_across_the_interface": {"Si-N": {"shortest_A": 3.7}, "Si-Ta": {"shortest_A": 2.55, "within_3.37_A": {"pairs_per_nm2": 26.2, "mean_A": 2.8}}, "Ti-N": {"shortest_A": 3.95}, "Ti-Ta": {"shortest_A": 2.62, "within_3.96_A": {"pairs_per_nm2": 21.8, "mean_A": 3.23}}}, "work_of_separation_J_m2": 4.22, "work_of_parting_one_layer_within_the_wire_J_m2": 2.88, "found_by": "learned potentials' searches over translations and the number of the wire's formula units, with the lowest forms relaxed in r²SCAN. The orientation and termination were chosen, and the interface was kept sharp."}, "doubts": ["Some of these results are doubtful; see the notes after them."], "in_the_perfect_crystal": [{"form": "in place of Si", "r²SCAN": {"site_without_the_guest": {"neighbours": "5 Si at a mean 2.66 Å and 5 Ti at a mean 2.67 Å", "Voronoi_volume_A3": 13.9}, "guest_to_neighbours_A": {"Ti": [2.5, 2.5, 2.69, 2.69, 2.76], "Si": [2.53, 2.54, 2.66, 2.88, 2.88]}, "guest_Voronoi_volume_A3": 13.9, "largest_move_of_the_host_A": 0.07, "guest_Bader_charge_e": -1.16}}], "at_the_interface": [{"form": "in place of Si, 1.5 Å from the plane", "such_places_per_nm2": 0.73, "r²SCAN": {"site_without_the_guest": {"neighbours": "3 Si at a mean 2.59 Å, 4 Ti at a mean 2.60 Å and 1 Ta at a mean 2.55 Å", "Voronoi_volume_A3": 14.1}, "guest_to_neighbours_A": {"Si": [2.35, 2.8], "Ti": [2.4, 2.52, 2.54, 2.61], "Ta": [2.51]}, "guest_Voronoi_volume_A3": 14.0, "largest_move_of_the_host_A": 0.21, "guest_Bader_charge_e": -1.45, "segregation_energy_eV": -0.7}}, {"form": "in place of Si, 1.5 Å from the plane", "such_places_per_nm2": 0.73, "r²SCAN": {"site_without_the_guest": {"neighbours": "3 Si at a mean 2.56 Å, 4 Ti at a mean 2.63 Å and 1 Ta at a mean 2.55 Å", "Voronoi_volume_A3": 14.1}, "guest_to_neighbours_A": {"Si": [2.37, 2.74, 2.86], "Ti": [2.39, 2.56, 2.59, 2.65], "Ta": [2.5]}, "guest_Voronoi_volume_A3": 14.0, "largest_move_of_the_host_A": 0.19, "guest_Bader_charge_e": -1.42, "segregation_energy_eV": -0.54}}, {"form": "in place of Si, 3.3 Å from the plane", "such_places_per_nm2": 0.73, "r²SCAN": {"site_without_the_guest": {"neighbours": "5 Ti at a mean 2.66 Å and 9 Si at a mean 2.93 Å", "Voronoi_volume_A3": 14.4}, "guest_to_neighbours_A": {"Ti": [2.5, 2.5, 2.65, 2.68, 2.7], "Si": [2.58, 2.69, 2.86, 2.86, 2.93, 3.15]}, "guest_Voronoi_volume_A3": 14.4, "largest_move_of_the_host_A": 0.12, "guest_Bader_charge_e": -1.18, "segregation_energy_eV": -0.18}}, {"form": "in place of Si, 3.4 Å from the plane", "such_places_per_nm2": 0.73, "r²SCAN": {"site_without_the_guest": {"neighbours": "5 Ti at a mean 2.66 Å and 6 Si at a mean 2.75 Å", "Voronoi_volume_A3": 14.0}, "guest_to_neighbours_A": {"Ti": [2.43, 2.46, 2.65, 2.7, 2.78], "Si": [2.44, 2.63, 2.87, 2.9, 2.93]}, "guest_Voronoi_volume_A3": 14.0, "largest_move_of_the_host_A": 0.11, "guest_Bader_charge_e": -1.17, "segregation_energy_eV": -0.13}}, {"form": "in place of Si, 3.4 Å from the plane", "such_places_per_nm2": 0.73, "r²SCAN": {"site_without_the_guest": {"neighbours": "6 Si at a mean 2.77 Å and 5 Ti at a mean 2.66 Å", "Voronoi_volume_A3": 14.1}, "guest_to_neighbours_A": {"Ti": [2.44, 2.47, 2.64, 2.72, 2.77], "Si": [2.45, 2.67, 2.83, 2.89, 2.96]}, "guest_Voronoi_volume_A3": 14.1, "largest_move_of_the_host_A": 0.11, "guest_Bader_charge_e": -1.16, "segregation_energy_eV": -0.12}}, {"form": "in place of Si, 3.4 Å from the plane (the tightest site)", "such_places_per_nm2": 0.73, "r²SCAN": {"site_without_the_guest": {"neighbours": "5 Si at a mean 2.59 Å and 5 Ti at a mean 2.68 Å", "Voronoi_volume_A3": 13.6}, "guest_to_neighbours_A": {"Si": [2.35, 2.51, 2.66, 2.79, 2.85], "Ti": [2.5, 2.5, 2.69, 2.74, 2.75]}, "guest_Voronoi_volume_A3": 13.5, "largest_move_of_the_host_A": 0.08, "guest_Bader_charge_e": -1.31, "segregation_energy_eV": 0.01}}, {"form": "in place of Si, 1.1 Å from the plane (the roomiest site)", "such_places_per_nm2": 0.73, "r²SCAN": {"site_without_the_guest": {"neighbours": "3 Si at a mean 2.73 Å, 4 Ti at a mean 2.75 Å and 3 Ta at a mean 2.81 Å", "Voronoi_volume_A3": 15.4}, "guest_to_neighbours_A": {"Ta": [2.52, 3.02, 3.11], "Ti": [2.59, 2.6, 2.61, 2.73], "Si": [2.6, 2.89, 3.01, 3.05, 3.24]}, "guest_Voronoi_volume_A3": 15.2, "largest_move_of_the_host_A": 0.12, "guest_Bader_charge_e": -1.24, "segregation_energy_eV": 0.12}}], "lowest_form": {"segregation_energy_eV": {"r²SCAN": -0.7, "PBEsol": -0.62, "RPBE": -0.66}, "agreement": "The methods agree on the sign. In r²SCAN, PBEsol and RPBE the interface binds the guest. They span 0.08 eV, or 11% of the largest."}, "cohesion": {"method": "The cell is parted between its two materials by 13 Å of vacuum, with a dipole correction, and relaxed. The change in the work of separation is the guest's energy on the faces less that in its lowest form at the interface (Rice and Wang's measure), so a positive one strengthens it and a negative one embrittles it. This is ideal brittle parting, with no plasticity, and it matters only as far as the guest gathers there. r²SCAN relaxed 11 of the potential's forms on the faces. The two materials stay joined at the cell's second interface.", "lab_check": "This sort missed its lab check, of the sign of a guest's effect on adhesion. With the guest in the lowest form that counted on either face, r²SCAN (in some cases r²SCAN+rVV10) had the right sign in 12 of 13 cases where it lowers a measured adhesion, and in 6 of 11 where it raises one (3 of 11 before we found values on oxides' faces unsound, and stopped counting them). With the guest kept on the wire's face those were 9 of 13 and 9 of 11. Most of the measurements are loose, and a bare face can be far more reactive than a real one.", "doubts": ["Some of these results are doubtful; see the notes after them."], "with_the_guest_on_the_face_of_the_wire": {"form": "in place of Si, 0.5 Å beyond the outermost plane of the face of TiSi2", "r²SCAN": {"site_without_the_guest": {"neighbours": "3 Si at a mean 2.64 Å and 4 Ti at a mean 2.68 Å"}, "guest_off_that_site_A": 1.24, "guest_to_neighbours_A": {"Si": [2.21], "Ti": [2.48, 2.49, 2.61]}, "largest_move_of_the_host_A": 0.31, "guest_Bader_charge_e": -1.43, "change_in_work_function_eV": 0.18, "segregation_energy_eV": -0.57}, "change_in_work_of_separation_eV_per_guest": {"r²SCAN": 0.13, "PBEsol": 0.51, "RPBE": 0.09}}, "with_the_guest_on_the_face_of_the_other_material": {"form": "1.8 Å beyond the outermost plane of the face of TaN, with one Si site left empty on the other face", "r²SCAN": {"site_without_the_guest": {"neighbours": "3 Si at a mean 2.64 Å and 4 Ti at a mean 2.68 Å"}, "guest_to_neighbours_A": {"Ta": [2.49, 2.49, 2.5], "N": [3.27]}, "largest_move_of_the_host_A": 0.26, "guest_Bader_charge_e": -1.07, "change_in_work_function_eV": 0.06}}, "notes_on_the_results": {"doubts": ["In r²SCAN, on the faces, the cell without the guest is magnetic, which may be an artefact.", "The clean TiSi2 parts more easily within itself, so this isn't where the joint would break, and its own atoms may also gain by staying on the other face."]}}, "structure": {"about": "The lowest form at the interface, relaxed in r²SCAN, in Å, from the guest outwards. The interface is normal to z.", "cell": [[11.873, 4.132, 0.0], [2.315, 12.397, 0.0], [0.434, 0.321, 24.169]], "atoms": "P 0.00 0.00 0.00; Si -1.05 0.78 -1.96; Ti 1.31 -0.66 -1.89; Ta -0.15 0.03 2.51; Ti -0.02 -2.52 0.19; Ti 2.19 1.26 0.21; Ti -2.19 1.41 0.21; Si -2.47 -1.24 0.45; Si 2.48 -1.53 0.44; Si -1.17 -2.04 -1.96; Si 0.08 3.08 0.51; Si 1.27 2.13 -1.95; Ta 2.77 -0.18 2.65; Ta 1.13 -2.58 2.65; Ta 1.49 2.45 2.66; Ti -3.44 -0.64 -1.84; Ta -1.78 -2.38 2.64; Ta -1.44 2.64 2.69; Ta -3.04 0.25 2.68; Si 1.39 -3.39 -1.79; Ti -1.03 3.50 -1.83; Si 3.66 0.80 -1.83; Ti -1.04 -0.63 -4.06; Si 1.37 0.75 -4.01; N 1.35 0.75 4.08; N -0.27 -1.63 4.08; Si -3.40 2.08 -1.96; N -1.53 0.97 4.10; Si 4.53 0.26 0.46; Si -2.25 -3.95 0.40; Si 3.68 -2.01 -1.82; Si -4.59 0.02 0.44; Si -2.26 4.04 0.42; Si -1.07 2.15 -4.02; Si 2.50 3.96 0.30; Si 1.30 -2.05 -4.03; Si 2.86 -4.06 0.43; Si -3.39 -3.36 -1.84; Ti -0.99 -4.75 -1.76; N 2.60 -1.84 4.13; Si -3.39 0.73 -4.04; N 0.08 3.33 4.16; Si -4.51 2.84 -0.02; Si -0.99 -3.39 -4.01; N -3.13 -1.42 4.15; Si 1.40 4.90 -1.83; Ti 3.70 3.52 -1.91; Ti 3.71 -0.62 -3.97; Si 0.53 -5.46 0.42; Ti 1.32 3.54 -4.01; Ta 4.37 2.15 2.61; Ta -0.15 0.03 5.53; Ta 3.95 -2.82 2.66; Ti -4.77 -2.92 0.24; Ta -0.60 -4.95 2.66; Ta 0.17 4.97 2.75; Si -3.47 -2.04 -4.02; Ta -4.32 2.85 2.52; Ta -4.63 -2.11 2.75; Si 4.94 3.00 0.27; Ti 0.28 5.81 0.25; Si 3.68 2.11 -4.02; N 4.26 0.52 4.12; N 2.97 3.15 4.11; N 0.96 -4.25 4.12; N -1.91 -4.02 4.14; N -2.83 3.58 4.10; N -4.44 1.19 4.10; Ta 2.72 -0.19 5.55; Ta 1.10 -2.58 5.55; Ta 1.46 2.41 5.56; Ti 0.13 1.43 -6.12; Ta -1.77 -2.36 5.56; Ta 3.04 4.87 2.62; Ta -1.43 2.63 5.56; Si 0.20 -1.32 -6.18; Ta -3.04 0.25 5.55; Ti -3.42 3.52 -4.03; Ti 1.36 -4.75 -4.00; Si -1.01 4.92 -3.97; Ta -3.39 -4.75 2.64; Si 3.77 -3.33 -4.03; Si -5.89 -2.02 -1.86; Si -2.28 0.03 -6.18; Si 2.49 0.01 -6.12; Ti -3.41 -4.76 -3.99; Ti -2.22 -2.70 -6.16; Si -2.22 2.80 -6.13; Si -4.51 -5.55 0.39; N 1.34 0.75 7.01; N -0.27 -1.64 7.00; Si 2.53 2.83 -6.12; Ti 2.55 -2.69 -6.17; N -1.53 0.97 7.00; Si -3.41 -6.16 -1.81; N 1.68 5.76 4.13; Si 3.72 4.90 -4.03; N -4.76 -3.81 4.14; Si -1.05 -6.13 -3.97; Ta 4.34 2.20 5.56; Ta 3.98 -2.81 5.56; Si 0.14 -4.07 -6.18; Si 0.09 4.22 -6.11; Si 3.68 6.23 -1.86; Ta -0.51 -4.98 5.56; Ta 0.19 5.02 5.58; Ti 5.03 5.65 0.20; Ta -4.65 -2.15 5.58; Ta -4.32 2.85 5.53; N 2.60 -1.86 7.01; Ti -5.81 -4.76 -1.74; N 5.82 2.92 4.14; Si -5.75 -3.39 -3.98; N 0.08 3.35 7.02; Si -4.56 -1.32 -6.18; N -3.15 -1.42 7.00; Ti -4.62 1.42 -6.15; Ta 5.91 4.55 2.65; Ta 3.07 4.81 5.56; Si 4.95 -1.26 -6.10; Ti 4.89 1.44 -6.15; Ti 6.07 3.48 -4.02; Si 6.12 4.90 -1.94; Ta -3.40 -4.76 5.57; Ta -6.20 -4.57 2.66; N 4.22 0.53 7.01; N 2.96 3.14 7.01; Si 0.07 0.08 -8.25; N 0.99 -4.25 7.00; N 4.57 5.53 4.12; N -1.90 -4.03 7.01; N -2.82 3.58 7.01; N -4.43 1.19 6.99; N -3.51 -6.42 4.14; Ta -0.15 0.03 8.45; Si -2.15 -5.41 -6.13; Ti 2.50 5.61 -6.13; Si 0.12 2.86 -8.19; Si -2.19 -1.29 -8.32; Si -4.63 -4.06 -6.15; Ti 2.53 1.41 -8.22; Ti -2.26 1.44 -8.32; Ti 0.20 -2.69 -8.40; Si 2.58 -1.31 -8.34; Si 4.85 4.19 -6.13; Ta 2.72 -0.19 8.46; Ta 1.10 -2.58 8.45; Ta 4.62 7.17 2.65; Ta 1.46 2.42 8.48; Ta -1.78 -2.37 8.45; Ta -3.04 0.25 8.43; Ta -1.43 2.64 8.46; Ta -5.00 -7.12 2.63; N 1.69 5.75 7.01; N -4.78 -3.82 7.02; Si -5.82 -6.12 -3.96; Ta 5.95 4.59 5.56; Si -2.22 4.17 -8.18; Si 2.45 4.18 -8.21; Ta -6.27 -4.55 5.57; Si -2.24 -4.09 -8.32; Si -4.69 0.04 -8.31; N 5.83 2.93 7.01; Si 6.04 6.25 -4.04; Si 2.56 -4.11 -8.30; Si -5.67 -7.53 -1.90; Si 4.86 0.07 -8.32; Ti -6.81 -6.84 0.20; Ta 3.97 -2.80 8.47; Ta 4.34 2.20 8.47; Ta -0.51 -4.98 8.45; Si -4.56 2.84 -8.23; N -6.40 -6.22 4.12; Ta 0.19 5.02 8.46; Ta -4.65 -2.16 8.46; Ta -4.31 2.86 8.45; Si 0.27 -5.43 -8.31; Ti 4.92 -2.66 -8.21; Ti -4.62 -2.69 -8.39; Ti 6.05 7.66 -1.93; Ti 0.15 5.58 -8.30; N -0.29 -1.63 9.87; N -1.52 0.97 9.86; N 4.57 5.53 7.01; Si 4.87 2.86 -8.29; N 1.34 0.76 9.93; N -3.52 -6.43 7.02; Ta 5.60 -0.41 8.47; Ta 3.07 4.80 8.46; Ti -4.57 -6.81 -6.08; Ta 4.68 7.20 5.55; Ta -3.40 -4.77 8.47; Ta -5.02 -7.16 5.56; N 2.58 -1.86 9.90; Si 1.21 2.07 -10.14; Ti 1.20 -0.57 -10.36; N -3.14 -1.41 9.87; N 0.08 3.36 9.91; Si 4.90 6.97 -6.13; Si -1.09 0.90 -10.58; N 4.22 0.55 9.89; Si -1.07 -1.90 -10.56; N 0.98 -4.24 9.89; N 6.17 7.91 4.09; N 2.96 3.15 9.94; N -1.90 -4.03 9.89; Si -4.50 -5.46 -8.22; N -4.44 1.19 9.86; N -2.82 3.58 9.91; Ti -1.05 3.51 -10.36; Ti -3.53 -0.82 -10.40; Ti 4.88 5.58 -8.24; Si 3.55 0.62 -10.57; Si 1.70 -3.44 -10.57; Ta 5.95 4.59 8.46; Si -3.39 2.00 -10.62; N -6.39 -6.22 7.02; Ta -0.18 0.00 11.37; Ti -0.88 -4.55 -10.40; Ti 3.49 3.39 -10.35; Si 3.98 -1.93 -10.56; N 1.69 5.72 9.87; Si -3.33 -3.47 -10.54; N -4.78 -3.83 9.91; Ta -3.03 0.29 11.25; Ta 1.01 -2.56 11.36; Ta 2.75 -0.17 11.36; Ta -1.42 2.64 11.33; Ta -1.78 -2.36 11.38; Si 1.27 5.03 -10.61; Ta 1.45 2.42 11.48; N 5.87 2.91 9.90; Ta 4.68 7.20 8.46; Ta -5.02 -7.15 8.49; N 6.18 7.93 7.00; N 4.58 5.55 9.92; Si 5.75 2.29 -10.59; N -3.53 -6.42 9.93; Ta 3.91 -2.83 11.37; Ta -0.53 -5.04 11.27; Ta 4.39 2.22 11.37; Si -6.97 -8.21 -6.13; Ta 0.18 5.03 11.34; Ta -4.58 -2.18 11.36; Ta -4.35 2.81 11.36; Si 3.66 6.06 -10.44; Ta 5.57 -0.43 11.36; Ti -5.62 -4.76 -10.34; Si -3.33 -6.26 -10.56; Ta 3.11 4.84 11.37; Ta -3.38 -4.73 11.40; Si 6.10 5.06 -10.42; N -6.41 -6.23 9.94; Ta 5.99 4.54 11.40; Si -5.64 -7.45 -10.14; N 6.18 7.92 9.90; Ta 4.66 7.27 11.40; Ti 6.22 7.72 -10.36; Ta -5.02 -7.16 11.49"}, "notes_on_the_results": {"doubts": ["In r²SCAN, at the interface, the cell without the guest is magnetic, which may be an artefact."]}, "run_times": ["relaxations with the learned potential PET-MAD, which propose the guest's sites, 3 runs (96 to 259 atoms): 114 to 734 s each on 16 vCPUs (AMD EPYC, Intel Xeon).", "r²SCAN relaxation, 2 runs (96 atoms): 71 to 77 s each on 8 vCPUs (AMD EPYC).", "r²SCAN single point, with a search for lower electronic states, in the DFT code, 2 runs (96 atoms): 318 to 2,647 s each on 8 vCPUs (AMD EPYC, Intel Xeon).", "PBEsol stresses of the perfect crystal, for its lattice, in the DFT code (6 atoms): 76 s on 16 vCPUs (AMD EPYC).", "PBEsol single point, with a search for lower electronic states, in the DFT code, 2 runs (96 atoms): 182 to 624 s each on 8 vCPUs (AMD EPYC, Intel Xeon).", "RPBE stresses of the perfect crystal, for its lattice, in the DFT code (6 atoms): 59 s on 16 vCPUs (AMD EPYC).", "RPBE single point, with a search for lower electronic states, in the DFT code, 2 runs (96 atoms): 148 to 150 s each on 8 vCPUs (AMD EPYC).", "r²SCAN relaxation, 2 runs (259 atoms): 25 to 37 s each on one H200.", "r²SCAN relaxation, 10 runs (259 atoms): 800 to 1,757 s each on 16 vCPUs (AMD EPYC, AMD EPYC 9755, Intel Xeon).", "r²SCAN single point, with a search for lower electronic states, in the DFT code, 2 runs (259 atoms): 188 to 469 s each on one H200.", "r²SCAN single point, with a search for lower electronic states, in the DFT code, 9 runs (259 atoms): 167 to 472 s each on one H100.", "PBEsol single point, with a search for lower electronic states, in the DFT code, 3 runs (259 atoms): 65 to 107 s each on one H100.", "PBEsol single point, with a search for lower electronic states, in the DFT code, 2 runs (259 atoms): 68 to 94 s each on one H200.", "RPBE single point, with a search for lower electronic states, in the DFT code, 3 runs (259 atoms): 87 to 136 s each on one H100.", "RPBE single point, with a search for lower electronic states, in the DFT code, 2 runs (259 atoms): 87 to 153 s each on one H200.", "r²SCAN relaxation, 17 runs (259 atoms): 36 to 94 s each on one H100."]}